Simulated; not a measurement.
{"formula": "Cu2Mg7O9", "space_group": "P-1", "property": "electric field gradients and quadrupole couplings", "method": {"name": "r²SCAN", "program": "dft", "known_error": "In our tests on 74 crystals, none a known magnet or with a U, 83 quadrupole couplings lay typically 10% from the measured ones, but small ones can be far off, and in four salts with nearly degenerate d orbitals Fe's Mössbauer splittings were mostly 1.6 to 3 times too large."}, "notes": ["The gradients are for atoms at rest. Vzz is the tensor's principal value of largest size. A coupling is the size of eQVzz/h, for the isotope's tabulated quadrupole moment Q (Stone, IAEA, INDC(NDS)-0833, 2021). A site's number counts its element's sites in the structure's order.", "The gradients are those of the magnetic state, whose order, uneven filling of the orbitals or slight distortion can give a site a gradient or an asymmetry that the structure's symmetry forbids. Where it makes a site's atoms differ, the largest is given. An NQR line leaves out the hyperfine field of that order, which would split it.", "The remaining notes are on the crystal's structure and ground state.", "r²SCAN can choose the wrong magnetic order, or give one to a crystal that really has none."], "caution": "Some of these results are doubtful; see the notes after them.", "structure": {"cell": {"a": 3.015, "b": 7.309, "c": 7.769, "alpha": 90.78, "beta": 98.83, "gamma": 93.35}, "sites": [["Cu", "2i", 0.1089, 0.6661, 0.2222], ["Mg", "1a", 0, 0, 0], ["Mg", "2i", 0.2341, 0.3334, 0.4474], ["Mg", "2i", 0.337, 0.0022, 0.6701], ["Mg", "2i", 0.4321, 0.6674, 0.8875], ["O", "1c", 0, 0.5, 0], ["O", "2i", 0.122, 0.1654, 0.2243], ["O", "2i", 0.2166, 0.8338, 0.442], ["O", "2i", 0.2824, 0.5081, 0.6632], ["O", "2i", 0.4987, 0.838, 0.1052]], "relaxed_in": "r²SCAN", "starting_structure": "a calculated one from the Alexandria database"}, "values": {"sites": {"Cu": {"Vzz_1e21_V_per_m2": -17.1, "asymmetry": 0.26, "Vzz_axis": "at 89° to its shortest bond (to O)", "isotope": "63Cu", "quadrupole_coupling_size_MHz": 91.0, "highest_NQR_line_MHz": 46.0}, "Mg1": {"Vzz_1e21_V_per_m2": 1.34, "asymmetry": 0.54, "isotope": "25Mg", "quadrupole_coupling_size_MHz": 6.45, "highest_NQR_line_MHz": 1.84}, "Mg2": {"Vzz_1e21_V_per_m2": -0.55, "asymmetry": 0.97, "isotope": "25Mg", "quadrupole_coupling_size_MHz": 2.63, "highest_NQR_line_MHz": 0.698}, "Mg3": {"Vzz_1e21_V_per_m2": 1.13, "asymmetry": 0.83, "isotope": "25Mg", "quadrupole_coupling_size_MHz": 5.43, "highest_NQR_line_MHz": 1.48}, "Mg4": {"Vzz_1e21_V_per_m2": 1.87, "asymmetry": 0.11, "isotope": "25Mg", "quadrupole_coupling_size_MHz": 9.01, "highest_NQR_line_MHz": 2.7}, "O1": {"Vzz_1e21_V_per_m2": 8.07, "asymmetry": 0.27, "isotope": "17O", "quadrupole_coupling_size_MHz": 5.0, "highest_NQR_line_MHz": 1.48}, "O2": {"Vzz_1e21_V_per_m2": -0.5, "asymmetry": 0.58, "isotope": "17O", "quadrupole_coupling_size_MHz": 0.31, "highest_NQR_line_MHz": 0.088}, "O3": {"Vzz_1e21_V_per_m2": 3.77, "asymmetry": 0.48, "isotope": "17O", "quadrupole_coupling_size_MHz": 2.33, "highest_NQR_line_MHz": 0.672}, "O4": {"Vzz_1e21_V_per_m2": 4.99, "asymmetry": 0.17, "isotope": "17O", "quadrupole_coupling_size_MHz": 3.09, "highest_NQR_line_MHz": 0.922}, "O5": {"Vzz_1e21_V_per_m2": 4.91, "asymmetry": 0.09, "isotope": "17O", "quadrupole_coupling_size_MHz": 3.04, "highest_NQR_line_MHz": 0.91}}}, "ground_state": {"method": "r²SCAN", "program": "dft", "energy_above_hull_meV_per_atom": 47, "magnetic_order": "antiferromagnetic"}, "notes_on_the_results": {"notes": ["By Löwdin's projections, Cu's d orbitals hold 9.35 electrons, and dxy + dx²−y² − (dxz + dyz)/2 − dz² is −0.59, with z along the axis of Vzz. These counts move charge from anions to cations, so they compare only between sites with like neighbours, and to about 0.03 electron. A positive imbalance makes Vzz more positive, but uneven p orbitals, which aren't counted, often outweigh it.", "Where the asymmetry is near 1, Vzz's sign and axis say little.", "The remaining notes are on the crystal's structure and ground state.", "The crystal's relaxation began in space group C2/m with 18 atoms in the primitive cell, and didn't keep that symmetry.", "Against the structure on which the magnetic orders were first compared, the lowest one's relaxation strains the crystal by up to 4.7% and shifts atoms by up to 0.16 Å.", "Without a U, the gap in r²SCAN of a compound with moments on an open d shell can be several times too narrow."]}, "run_times": {"this_property": ["r²SCAN single point with electric field gradients (36 atoms, 120 k-points, spin-polarised): 1.9 min on 16 vCPUs (AMD EPYC).", "r²SCAN single point (36 atoms, 120 k-points, spin-polarised): 2.4 min on 16 vCPUs (AMD EPYC).", "Together these used 69 vCPU-minutes."]}}